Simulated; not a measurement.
{"material": "amorphous Hf₅₀Si₂₃Lu₁₆Al₁₁ oxide", "nominal_atomic_percent": {"Al": 3.84, "Hf": 17.45, "Lu": 5.58, "O": 65.1, "Si": 8.03}, "how_its_cells_were_made": "The learned potential PET-MAD-S 1.6 cooled 6 melts of about 101 atoms (starting temperature 4300 to 4500 K) at 95 to 99 K/ps, with its pressure corrected to DFT's, to 45% of their starting temperature, and then to 300 K in a few ps. VASP, in r²SCAN+rVV10 without spin, then relaxed each glass's atoms and volume at 0 K. Springs kept the hot anions from pairing. So fast a quench leaves more disorder than a real glass has, and the composition may really crystallise or unmix.", "cell": "Number 5 of 6. One cell's values scatter about the glass's.", "atoms_in_the_cell": {"Al": 4, "Hf": 18, "Lu": 6, "O": 67, "Si": 8}, "structure": {"method": "A learned potential's quench, last relaxed in r²SCAN+rVV10 by our DFT code.", "cubic_cell_side_angstrom": 10.982, "positions_angstrom": {"Al": [[5.09, 5.42, 5.77], [1.08, 5.63, 9.49], [5.85, 5.93, 9.09], [4.61, 4.26, 0.61]], "Hf": [[2.11, 10.21, 9.48], [5.37, 10.39, 8.2], [9.1, 7.07, 1.1], [3.86, 3.22, 3.47], [9.29, 9.76, 4.5], [5.89, 9.24, 4.8], [3.65, 7.34, 7.43], [9.81, 10.71, 1.34], [1.97, 1.84, 6.38], [3.74, 7.35, 0.22], [9.23, 5.78, 8.82], [1.66, 1.41, 0.95], [0.42, 7.46, 7.2], [7.35, 7.25, 6.68], [1.55, 5.47, 1.97], [3.07, 0.19, 3.41], [6.75, 1.34, 2.47], [1.0, 8.67, 1.46]], "Lu": [[0.19, 2.28, 3.98], [6.25, 5.84, 2.84], [7.48, 3.67, 0.15], [9.8, 2.57, 8.08], [7.85, 3.94, 5.7], [3.04, 7.94, 4.16]], "O": [[9.62, 0.79, 4.8], [10.59, 9.46, 6.14], [0.57, 5.69, 6.19], [5.49, 1.02, 7.1], [10.93, 1.26, 2.04], [9.49, 3.77, 4.29], [9.31, 7.1, 7.09], [3.55, 2.58, 7.93], [5.03, 8.83, 0.62], [8.53, 3.0, 1.92], [3.76, 2.92, 10.71], [7.39, 10.71, 5.22], [8.51, 5.56, 2.53], [3.28, 5.42, 6.21], [10.0, 0.43, 7.99], [8.35, 0.07, 2.63], [10.95, 4.16, 2.27], [8.66, 4.41, 7.54], [5.79, 4.53, 10.12], [5.5, 6.14, 7.37], [2.03, 6.52, 8.28], [8.05, 2.37, 9.5], [2.22, 2.1, 2.82], [6.06, 10.19, 2.74], [2.01, 9.5, 3.06], [4.8, 1.49, 3.1], [4.75, 7.49, 5.5], [1.6, 0.19, 7.47], [8.69, 5.56, 10.81], [4.44, 6.92, 9.4], [3.19, 4.25, 1.87], [3.63, 9.23, 8.33], [2.05, 5.67, 10.95], [0.61, 9.25, 8.46], [0.8, 10.58, 0.33], [4.1, 10.02, 4.74], [10.4, 9.33, 2.95], [8.19, 2.02, 6.65], [7.26, 2.18, 4.3], [6.83, 10.78, 9.37], [4.82, 4.86, 4.1], [7.39, 6.75, 8.8], [5.31, 7.9, 3.16], [2.12, 8.02, 6.15], [5.69, 3.72, 6.5], [3.99, 0.46, 9.42], [5.88, 3.68, 1.81], [10.87, 4.33, 9.17], [7.34, 7.91, 1.65], [6.9, 5.82, 5.25], [7.87, 8.3, 4.89], [2.56, 7.32, 1.95], [4.94, 6.0, 1.1], [6.21, 8.99, 6.97], [9.94, 8.76, 0.53], [1.94, 6.02, 3.97], [10.82, 6.89, 9.2], [1.94, 3.65, 4.82], [3.08, 0.22, 1.36], [3.87, 2.21, 5.44], [0.03, 6.83, 1.73], [2.2, 8.62, 10.71], [9.01, 0.33, 10.69], [0.23, 2.58, 6.43], [1.82, 1.51, 9.81], [6.73, 1.46, 0.46], [1.62, 0.76, 4.8]], "Si": [[5.97, 8.79, 1.91], [0.08, 10.42, 7.41], [4.81, 2.42, 6.74], [1.87, 5.19, 5.39], [7.65, 0.93, 10.17], [9.35, 4.15, 2.72], [8.1, 1.18, 5.3], [3.38, 1.97, 9.5]]}}, "density": {"method": "The volume that VASP's r²SCAN+rVV10 gave after the learned potential's quench.", "known_error": "It was 4% from the measured density (root mean square) in 45 oxide glasses and dense films.", "g_per_cm3": 7.1}, "thermal_conductivity": {"method": "Calculated by the harmonic theory of Allen and Feldman, in r²SCAN+rVV10 without spin, by our plane-wave PAW DFT code. That relaxed the cell's atoms again at its volume, to 0.003 eV/Å, and found its force constants by perturbation theory, at 500 eV and Γ. They were interpolated to 4×4×4 wavevectors, with the long-ranged forces of the Born charges. A mode's diffusivity sums its couplings to the others by the heat flux, and we gave that sum's delta function a Gaussian's standard deviation of 1.2 meV, which is four spacings of the lower half of the modes. The modes have Bose–Einstein statistics, and the structure is frozen at every temperature. Anharmonicity, the long free paths of sound waves, any electrons' heat and a film's interfaces are left out.", "known_error": "It usually reads low, and it failed its check on films. For about 55 bulk oxide glasses at room temperature, it gave a median 0.8 of the measured value, and 0.65 to 1.1 for eight in ten. About a quarter of those were measured as diffusivities, which we multiplied by our own heat capacities. For 19 oxide and nitride films the median was 0.8 too, but that range was 0.5 to 1.6, and it predicted the changes between one laboratory's films no better than assuming none. In–Zn and In–Ga–Zn oxides read 0.45 to 0.75, and no oxide of Hf or Zr could be checked. Other temperatures are nearly unchecked, and the cold values can be much lower still, as Si₃N₄'s was at 100 K.", "cautions": ["Some of these results are doubtful; see the notes after them."], "at_300_k_w_per_m_k": 0.655, "along_x_y_and_z_at_300_k_w_per_m_k": [0.665, 0.673, 0.627], "by_temperature_w_per_m_k": {"100 K": 0.33, "150 K": 0.448, "200 K": 0.538, "250 K": 0.605, "300 K": 0.655, "400 K": 0.719, "500 K": 0.757, "600 K": 0.78}, "notes_on_the_results": {"cautions": ["In this cell, some interpolated modes away from Γ are imaginary, and are left out."]}}, "dielectric_response": {"method": "Perturbation theory in r²SCAN+rVV10 by our DFT code, on a shifted 2×2×2 mesh, with the ions' part from the harmonic modes at Γ. One soft mode can dominate that part in a cell.", "known_error": "These weren't themselves checked against measurements. In 356 oxide cells both constants were a median 2% above those of a method in VASP, whose static constant erred by about 25% against measured oxides. That one was 1.6 to 1.8 times too high for five of nine films with much La or Zr, and only 0.4 to 0.6 of the four highest measured constants, those of Nb₂O₅, SrTa₂O₆, LaLuO₃ and a bismuth borate.", "electronic_dielectric_constant": 3.56, "static_dielectric_constant": 13.4, "mean_born_charges_e": {"Al": 2.89, "Hf": 4.72, "Lu": 3.7, "O": -2.17, "Si": 3.35}}, "run_times": ["r²SCAN+rVV10 relaxation, perturbation theory with a field and Allen–Feldman sums in our DFT code (103 atoms): 792 s on 16 vCPUs (AMD EPYC)."]}